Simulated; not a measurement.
{"material": "amorphous SiO₂/largely crystalline HfO₂ with an oxide layer of 50% Li and 50% Lu", "family": "dipole layers between amorphous silica and largely crystalline hafnia", "design": {"dopant": "Li", "codopant": "Lu", "share": 50}, "added_cations_1e14_per_cm2": {"Li": 3.63, "Lu": 3.63}, "method": "Learned potentials made this structure. NEP89 quenched the two films, and PET-MAD relaxed them, and then, with every mass set to 25 u, melted the middle of the stack at 5000 K, held it at 3200 K for 4.5 ps, cooled it to 1400 K in 9 ps and then to 100 K, and relaxed it. r²SCAN at 500 eV (PAW, Γ point, dipole correction) then relaxed it for up to 12 steps, towards 0.12 eV/Å. Atoms tagged 0 stayed where the potentials put them, and those tagged 2 moved as one body. The undoped stacks' and crystalline oxides' values were calculated beforehand in the DFT code, with the same PAW files. A threshold shift is the vacuum step of a blank, which is the same stack with a layer of HfO₂, less this stack's.", "check_against_measurements": "This method missed its check: for six elements, differences between mean shifts were 0.32 V off, where 0.25 was allowed and predicting no change gives 0.44. That supports a large change's direction, and not its size. The other quantities are unchecked. No measured shift was compared for Li. No measured shift was compared for Lu.", "limits": "There is no silicon channel, gate metal or fixed charge, and the layer was put at the interface by hand. The potentials have no explicit long-range electrostatics. PET-MAD's energies favour large dipoles more than r²SCAN's do, so it probably exaggerates differences between layers. The slab's free faces can set its gap. The melt's height is fixed by an assumed volume for each oxide, which the added thickness mostly repeats.", "note": "This is one small glass. Its step scatters from glass to glass by 0.6 to 1.2 V, depending on the layer, so only the mean of many is a prediction. A state's shares are as the DFT code divides it among the atoms, and another division would give other shares.", "zero_of_the_shifts": "The blank only adds HfO₂ to HfO₂, which should shift nothing, yet its vacuum step lies 0.26 ± 0.05 V from that of the stack with no layer, for an unknown cause. So the zero of these shifts is unsure by about that much, and those from the blank were mostly more negative than the measured ones.", "threshold_shift_of_all_cells_V": {"mean": -0.632, "standard_error": 0.084, "cells": 128, "mean_from_the_stack_with_no_layer": -0.367}, "r2SCAN": {"vacuum_step_hafnia_less_silica_eV": -1.961, "slab_gap_eV": 3.862, "highest_filled_state_shares": {"Si": 0.04, "O": 0.93, "Hf": 0.0, "Lu": 0.01, "Li": 0.02}, "lowest_empty_state_shares": {"Si": 0.0, "O": 0.39, "Hf": 0.61, "Lu": 0.0, "Li": 0.0}, "threshold_shift_V": 0.435, "largest_force_left_eV_per_angstrom": 0.116, "dopants": {"Li": {"effective_coordination_number": 3.32, "oxygen_bond_angstrom": 1.942, "share_of_its_oxygens_on_Si": 0.5, "share_of_its_oxygens_on_Hf": 0.57}, "Lu": {"effective_coordination_number": 5.67, "oxygen_bond_angstrom": 2.219, "share_of_its_oxygens_on_Si": 0.61, "share_of_its_oxygens_on_Hf": 0.61}}, "Si_O_Si_bridges": 43, "oxygens_on_one_Si": 11, "O_O_bonds": 0}, "structure_from_the_learned_potentials": {"cell_angstrom": [10.5, 10.5, 28.0], "elements": "Si Si O O Si O Si O Si Si O O O O O O Si O O Si O O Si O O O O O Si O O O O Si O O Si Si O O Si O Si Si O O Si Si O O O O O O Si O O O O O O O Si O O Si O Si Si O O Si O O O Hf Hf O Hf Hf O Hf Hf O O O O O O Hf O O O O O O O O O Hf Hf O O O Hf Hf O O O Hf O O O O Hf O Hf O O Hf Hf O Hf Hf Hf Hf O O O O O Hf O Hf O O O O O Hf O O O Hf Lu O O Lu Lu Li Li O Li O Lu O O O O Li", "tags": "1010111100011110001000011011000000011001111000111010100111000110000100011122122211121221221112212221211211121222212111221211212111222211212111221111111111111111", "positions_angstrom": [[0.248, 5.094, 13.459], [3.743, 7.962, 6.167], [9.267, 7.86, 14.614], [6.683, 7.696, 8.062], [8.293, 6.642, 14.215], [1.242, 7.766, 9.544], [5.345, 0.745, 11.976], [2.735, 5.639, 9.268], [7.82, 4.75, 7.22], [2.595, 2.684, 7.496], [5.491, 1.182, 6.333], [1.083, 1.691, 13.37], [3.639, 5.937, 15.013], [4.202, 0.167, 13.018], [6.118, 10.269, 10.738], [7.615, 5.301, 8.738], [2.109, 6.927, 8.476], [10.08, 1.79, 8.332], [6.254, 6.851, 10.504], [6.416, 6.373, 8.946], [4.412, 10.348, 8.295], [3.906, 3.559, 7.815], [4.159, 0.345, 6.759], [8.968, 10.378, 14.533], [4.819, 7.132, 12.856], [9.396, 4.462, 7.056], [5.716, 2.358, 12.184], [4.234, 1.128, 10.658], [6.806, 7.455, 6.45], [1.114, 6.364, 7.344], [6.284, 1.548, 8.83], [2.072, 2.208, 8.932], [2.573, 7.153, 5.314], [4.028, 4.717, 8.936], [5.128, 5.672, 8.283], [3.584, 3.928, 12.656], [10.442, 8.796, 9.387], [6.64, 1.864, 7.264], [7.368, 5.939, 6.194], [1.432, 4.772, 14.562], [10.429, 2.246, 12.41], [0.916, 6.327, 12.639], [10.103, 9.23, 14.408], [9.496, 8.738, 6.522], [3.752, 9.564, 5.867], [1.523, 3.654, 6.823], [7.974, 1.004, 13.93], [0.716, 1.356, 9.404], [4.616, 4.065, 10.276], [0.493, 5.216, 5.127], [9.27, 5.367, 14.077], [6.892, 3.44, 6.987], [0.056, 3.861, 12.423], [9.544, 8.254, 8.083], [1.056, 6.641, 5.752], [9.501, 8.704, 10.644], [0.753, 10.234, 9.233], [0.215, 1.75, 10.881], [3.296, 7.754, 7.731], [2.926, 1.389, 6.606], [8.011, 1.134, 6.867], [0.538, 9.286, 13.099], [4.96, 3.728, 11.831], [10.473, 7.84, 5.57], [5.292, 7.533, 5.834], [9.605, 1.288, 6.838], [10.063, 10.273, 6.457], [5.216, 0.542, 9.536], [0.107, 3.94, 6.119], [7.954, 8.522, 5.98], [10.096, 2.412, 5.73], [6.12, 6.485, 12.107], [5.601, 0.595, 17.248], [0.749, 9.443, 15.558], [2.056, 3.947, 21.056], [8.776, 0.446, 22.438], [6.932, 9.211, 17.382], [4.774, 7.452, 20.863], [3.529, 0.448, 22.448], [6.19, 2.198, 21.338], [5.778, 7.38, 17.274], [2.08, 8.932, 16.984], [10.097, 0.695, 18.487], [10.026, 3.95, 20.852], [8.834, 2.606, 18.357], [10.025, 0.449, 20.856], [4.825, 2.202, 22.814], [6.161, 2.347, 19.194], [4.775, 0.452, 20.86], [0.942, 5.698, 21.338], [8.241, 0.204, 17.76], [3.546, 2.221, 18.753], [6.319, 9.245, 15.511], [10.024, 7.45, 20.853], [2.055, 7.45, 21.058], [6.652, 0.36, 13.194], [10.073, 2.201, 22.812], [7.633, 9.199, 22.862], [7.632, 5.694, 22.867], [7.17, 1.998, 17.334], [6.19, 9.198, 21.34], [3.277, 8.965, 18.969], [0.784, 2.195, 19.285], [2.382, 2.199, 22.873], [10.125, 7.271, 18.576], [7.2, 5.904, 17.361], [0.72, 5.711, 19.308], [2.383, 9.199, 22.872], [0.463, 1.268, 16.899], [3.527, 7.448, 22.45], [7.304, 0.448, 21.046], [4.775, 3.956, 20.862], [2.055, 0.448, 21.06], [5.875, 9.235, 19.151], [0.942, 2.198, 21.341], [3.436, 5.548, 18.664], [4.679, 3.905, 18.589], [1.104, 3.967, 17.141], [10.074, 9.195, 22.812], [8.779, 7.445, 22.439], [10.395, 3.952, 18.684], [7.632, 2.196, 22.861], [4.289, 0.283, 18.824], [4.403, 7.303, 18.789], [0.941, 9.198, 21.341], [2.429, 5.503, 16.553], [7.305, 3.948, 21.048], [0.396, 9.23, 18.741], [3.654, 3.855, 16.803], [2.779, 0.263, 17.473], [7.302, 7.446, 21.054], [3.527, 3.948, 22.449], [10.074, 5.696, 22.809], [8.778, 3.946, 22.437], [3.128, 1.637, 15.207], [3.479, 9.302, 15.298], [4.824, 5.699, 22.824], [0.87, 7.066, 17.06], [2.382, 5.699, 22.869], [2.315, 2.177, 16.956], [8.886, 5.348, 18.311], [6.049, 5.657, 19.181], [4.826, 9.201, 22.818], [6.188, 5.696, 21.345], [2.19, 10.486, 13.863], [8.322, 7.767, 17.753], [8.901, 1.881, 12.923], [4.888, 7.638, 15.187], [2.966, 5.857, 13.079], [7.599, 3.852, 19.244], [2.443, 2.978, 13.887], [7.188, 6.314, 15.362], [7.721, 9.114, 10.824], [6.039, 4.883, 12.264], [5.103, 0.462, 14.991], [6.472, 3.971, 17.258], [3.35, 7.384, 16.96], [7.252, 1.701, 15.276], [7.483, 7.021, 12.842], [0.175, 7.896, 11.89]]}, "structure_after_r2SCAN": {"cell_angstrom": [10.5, 10.5, 28.0], "elements": "Si Si O O Si O Si O Si Si O O O O O O Si O O Si O O Si O O O O O Si O O O O Si O O Si Si O O Si O Si Si O O Si Si O O O O O O Si O O O O O O O Si O O Si O Si Si O O Si O O O Hf Hf O Hf Hf O Hf Hf O O O O O O Hf O O O O O O O O O Hf Hf O O O Hf Hf O O O Hf O O O O Hf O Hf O O Hf Hf O Hf Hf Hf Hf O O O O O Hf O Hf O O O O O Hf O O O Hf Lu O O Lu Lu Li Li O Li O Lu O O O O Li", "tags": "1010111100011110001000011011000000011001111000111010100111000110000100011122122211121221221112212221211211121222212111221211212111222211212111221111111111111111", "positions_angstrom": [[0.405, 5.052, 13.36], [3.743, 7.962, 6.167], [9.433, 7.792, 14.518], [6.683, 7.696, 8.062], [8.457, 6.584, 14.105], [1.248, 7.765, 9.545], [5.459, 0.704, 11.918], [2.742, 5.642, 9.28], [7.82, 4.75, 7.22], [2.595, 2.684, 7.496], [5.491, 1.182, 6.333], [1.223, 1.649, 13.318], [3.835, 5.834, 14.891], [4.36, 0.083, 12.971], [6.164, 10.224, 10.67], [7.615, 5.301, 8.738], [2.109, 6.927, 8.476], [10.08, 1.79, 8.332], [6.29, 6.862, 10.49], [6.416, 6.373, 8.946], [4.412, 10.348, 8.295], [3.906, 3.559, 7.815], [4.159, 0.345, 6.759], [9.118, 10.307, 14.441], [4.966, 7.112, 12.826], [9.396, 4.462, 7.056], [5.836, 2.315, 12.126], [4.285, 1.114, 10.659], [6.806, 7.455, 6.45], [1.114, 6.364, 7.344], [6.284, 1.548, 8.83], [2.072, 2.208, 8.932], [2.573, 7.153, 5.314], [4.028, 4.717, 8.936], [5.128, 5.672, 8.283], [3.695, 3.844, 12.635], [10.457, 8.801, 9.368], [6.64, 1.864, 7.264], [7.368, 5.939, 6.194], [1.582, 4.74, 14.472], [10.563, 2.209, 12.368], [1.053, 6.299, 12.552], [10.268, 9.17, 14.339], [9.496, 8.738, 6.522], [3.752, 9.564, 5.867], [1.523, 3.654, 6.823], [8.134, 0.946, 13.849], [0.735, 1.33, 9.367], [4.649, 4.057, 10.259], [0.493, 5.216, 5.127], [9.419, 5.301, 13.97], [6.892, 3.44, 6.987], [0.228, 3.819, 12.333], [9.544, 8.254, 8.083], [1.056, 6.641, 5.752], [9.543, 8.728, 10.648], [0.788, 10.215, 9.162], [0.262, 1.672, 10.855], [3.296, 7.754, 7.731], [2.926, 1.389, 6.606], [8.011, 1.134, 6.867], [0.702, 9.239, 13.034], [5.053, 3.676, 11.786], [10.473, 7.84, 5.57], [5.292, 7.533, 5.834], [9.605, 1.288, 6.838], [10.063, 10.273, 6.457], [5.235, 0.522, 9.515], [0.107, 3.94, 6.119], [7.954, 8.522, 5.98], [10.096, 2.412, 5.73], [6.24, 6.443, 12.067], [5.81, 0.521, 17.15], [0.894, 9.371, 15.512], [2.326, 3.867, 20.918], [9.046, 0.366, 22.3], [7.166, 9.132, 17.253], [5.044, 7.371, 20.725], [3.799, 0.368, 22.31], [6.46, 2.117, 21.2], [6.019, 7.297, 17.16], [2.308, 8.842, 16.864], [10.339, 0.618, 18.336], [10.297, 3.87, 20.714], [9.075, 2.523, 18.25], [10.296, 0.368, 20.718], [5.095, 2.121, 22.676], [6.424, 2.265, 19.076], [5.045, 0.371, 20.722], [1.213, 5.618, 21.2], [8.475, 0.122, 17.621], [3.812, 2.141, 18.655], [6.494, 9.179, 15.409], [10.294, 7.369, 20.715], [2.325, 7.37, 20.92], [6.813, 0.321, 13.096], [10.343, 2.12, 22.674], [7.903, 9.119, 22.724], [7.903, 5.614, 22.729], [7.413, 1.91, 17.236], [6.46, 9.118, 21.202], [3.533, 8.854, 18.834], [1.052, 2.118, 19.138], [2.652, 2.118, 22.736], [10.364, 7.191, 18.443], [7.446, 5.835, 17.233], [0.968, 5.628, 19.174], [2.654, 9.118, 22.735], [0.645, 1.242, 16.75], [3.798, 7.368, 22.312], [7.575, 0.368, 20.908], [5.045, 3.875, 20.724], [2.325, 0.368, 20.922], [6.131, 9.16, 19.03], [1.212, 2.117, 21.204], [3.697, 5.448, 18.577], [4.935, 3.818, 18.455], [1.332, 3.894, 17.024], [10.344, 9.114, 22.674], [9.049, 7.364, 22.301], [10.626, 3.876, 18.56], [7.902, 2.115, 22.723], [4.509, 0.191, 18.713], [4.652, 7.201, 18.669], [1.211, 9.117, 21.203], [2.652, 5.415, 16.433], [7.575, 3.868, 20.91], [0.626, 9.145, 18.644], [3.886, 3.771, 16.694], [2.916, 0.189, 17.452], [7.572, 7.366, 20.916], [3.798, 3.868, 22.311], [10.344, 5.615, 22.671], [9.048, 3.865, 22.299], [3.301, 1.548, 15.152], [3.646, 9.237, 15.236], [5.095, 5.618, 22.686], [1.117, 6.987, 16.946], [2.652, 5.618, 22.731], [2.522, 2.105, 16.903], [9.14, 5.277, 18.161], [6.325, 5.579, 19.056], [5.097, 9.12, 22.681], [6.458, 5.615, 21.208], [2.348, 10.442, 13.799], [8.563, 7.69, 17.606], [9.042, 1.883, 12.9], [5.071, 7.556, 15.098], [3.11, 5.8, 12.977], [7.841, 3.801, 19.096], [2.562, 2.93, 13.858], [7.346, 6.249, 15.239], [7.759, 9.092, 10.802], [6.127, 4.844, 12.21], [5.3, 0.417, 14.91], [6.733, 3.892, 17.142], [3.588, 7.274, 16.851], [7.412, 1.639, 15.185], [7.637, 6.956, 12.74], [0.306, 7.874, 11.795]]}, "run_times": ["melt and quench of 2 cells with the learned potential PET-MAD, 64 runs (160 atoms): 1,886 to 5,383 s each on 4 vCPUs (AMD EPYC, Intel Xeon).", "r²SCAN relaxation, 128 runs (160 atoms): 102 to 1,441 s each on 16 vCPUs (AMD EPYC, Intel Xeon).", "HSE06 single point, 4 runs (160 atoms): 375 to 519 s each on 16 vCPUs (AMD EPYC)."]}